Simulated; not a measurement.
{"series": "Ions by the loss of X from IrO2X2, in the gas", "what_changes": "the ligand X", "about": "These values are gathered from the members' own records, and the series may have further members that aren't given here. A pair of members is compared in the methods that have both. The methods disagree on it if two put it in opposite orders, each by more than any stated margin, and it's otherwise too close to tell if one is within that margin. Signs are counted likewise. A percentage is null where the mean size is within the margin. Agreement between methods doesn't show that they're right.", "quantities": [{"quantity": "the threshold at 0 K of dissociative attachment, with the electron on what is lost, in eV", "methods_and_checks": ["A threshold is the least energy that an electron has to bring for the parts at rest, with no barrier or resonance calculated, and a negative one means that the step gives out energy. Single points in PySCF, in a triple-zeta basis with diffuse functions (quadruple zeta for CCSD(T)), on ωB97X-D3(BJ) structures, with a shared spin–orbit shift and, unless the value is vertical, zero-point energy. A member may never have been made. Each ion has the lowest form that any start reached. Other isomers weren't searched for, and may lie lower. Thresholds of attachment aren't checked against measurements."], "members": [{"member": "e⁻ + IrO2H2 → IrO2H + H⁻ (X = H)", "ωB97M-V": 1.08, "PBE0-D3(BJ)": 1.31, "r²SCAN-D4": 1.35, "B2GP-PLYP-D3(BJ)": 1.07, "CCSD(T)": 0.95}, {"member": "e⁻ + IrO2F2 → IrO2F + F⁻ (X = F)", "note": "In the reference determinant of B2GP-PLYP-D3(BJ), IrO2F2 is a mixture of spins (⟨S²⟩ is 0.92, against 0.75 for a pure doublet), which makes B2GP-PLYP-D3(BJ) less sure.", "ωB97M-V": -1.22, "PBE0-D3(BJ)": -1.02, "r²SCAN-D4": -0.75, "B2GP-PLYP-D3(BJ)": -1.71, "CCSD(T)": -1.47}, {"member": "e⁻ + IrO2Cl2 → IrO2Cl + Cl⁻ (X = Cl)", "note": "In the reference determinant of B2GP-PLYP-D3(BJ), IrO2Cl2 is a mixture of spins (⟨S²⟩ is 0.96, against 0.75 for a pure doublet), which makes B2GP-PLYP-D3(BJ) less sure.", "ωB97M-V": -2.27, "PBE0-D3(BJ)": -2.01, "r²SCAN-D4": -1.87, "B2GP-PLYP-D3(BJ)": -2.6, "CCSD(T)": -2.41}, {"member": "e⁻ + IrO2Br2 → IrO2Br + Br⁻ (X = Br)", "note": "In the reference determinant of B2GP-PLYP-D3(BJ), IrO2Br2 is a mixture of spins (⟨S²⟩ is 0.98, against 0.75 for a pure doublet), which makes B2GP-PLYP-D3(BJ) less sure.", "ωB97M-V": -2.43, "PBE0-D3(BJ)": -2.17, "r²SCAN-D4": -2.04, "B2GP-PLYP-D3(BJ)": -2.69, "CCSD(T)": -2.56}, {"member": "e⁻ + IrO2I2 → IrO2I + I⁻ (X = I)", "note": "In the reference determinant of B2GP-PLYP-D3(BJ), IrO2I2 is a mixture of spins (⟨S²⟩ is 1.01, against 0.75 for a pure doublet), which makes B2GP-PLYP-D3(BJ) less sure.", "ωB97M-V": -2.51, "PBE0-D3(BJ)": -2.23, "r²SCAN-D4": -2.14, "B2GP-PLYP-D3(BJ)": -2.63, "CCSD(T)": -2.61}, {"member": "e⁻ + IrO2(OH)2 → IrO2(OH) + OH⁻ (X = OH, hydroxo)", "ωB97M-V": -0.1, "PBE0-D3(BJ)": 0.14, "r²SCAN-D4": 0.32, "B2GP-PLYP-D3(BJ)": -0.38, "CCSD(T)": -0.32}], "agreement": {"margin": 0.05, "all methods": {"on_each_member's_sign": {"agree": 5, "disagree": 1}, "on_each_pair's_order": {"agree": 13, "disagree": 1, "too_close_to_tell": 1}}, "PBE0-D3(BJ) against ωB97M-V": {"on_each_member's_sign": {"agree": 5, "disagree": 1}, "on_each_pair's_order": {"agree": 15, "disagree": 0}, "mean_difference": 0.245, "mean_absolute_difference_as_percent_of_the_mean_size": 15.3, "mean_absolute_difference_in_changes_between_members_as_percent_of_their_mean_size": 2.0}, "r²SCAN-D4 against ωB97M-V": {"on_each_member's_sign": {"agree": 5, "disagree": 1}, "on_each_pair's_order": {"agree": 15, "disagree": 0}, "mean_difference": 0.387, "mean_absolute_difference_as_percent_of_the_mean_size": 24.1, "mean_absolute_difference_in_changes_between_members_as_percent_of_their_mean_size": 4.5}, "B2GP-PLYP-D3(BJ) against ωB97M-V": {"on_each_member's_sign": {"agree": 6, "disagree": 0}, "on_each_pair's_order": {"agree": 13, "disagree": 1, "too_close_to_tell": 1}, "mean_difference": -0.248, "mean_absolute_difference_as_percent_of_the_mean_size": 15.5, "mean_absolute_difference_in_changes_between_members_as_percent_of_their_mean_size": 11.7}, "CCSD(T) against ωB97M-V": {"on_each_member's_sign": {"agree": 6, "disagree": 0}, "on_each_pair's_order": {"agree": 14, "disagree": 0, "too_close_to_tell": 1}, "mean_difference": -0.162, "mean_absolute_difference_as_percent_of_the_mean_size": 10.1, "mean_absolute_difference_in_changes_between_members_as_percent_of_their_mean_size": 4.0}}}, {"quantity": "the threshold at 0 K of dissociative ionisation, in eV", "methods_and_checks": ["A threshold is the least energy that an electron has to bring for the parts at rest, with no barrier or resonance calculated, and a negative one means that the step gives out energy. Single points in PySCF, in a triple-zeta basis with diffuse functions (quadruple zeta for CCSD(T)), on ωB97X-D3(BJ) structures, with a shared spin–orbit shift and, unless the value is vertical, zero-point energy. A member may never have been made. Each ion has the lowest form that any start reached. Other isomers weren't searched for, and may lie lower. The check that follows covers only the members that are marked as within it. On 16 measured thresholds of dissociative ionisation (of halomethanes, three hydrides and three carbonyls), ωB97M-V is off by a mean of 0.25 eV (2.1%), which passes the limit of 3% that was set beforehand, as do its trends."], "members": [{"member": "e⁻ + IrO2H2 → IrO2H⁺ + H + 2 e⁻ (X = H)", "ωB97M-V": 12.8, "PBE0-D3(BJ)": 12.72, "r²SCAN-D4": 12.69, "B2GP-PLYP-D3(BJ)": 12.49, "CCSD(T)": 12.52}, {"member": "e⁻ + IrO2F2 → IrO2F⁺ + F + 2 e⁻ (X = F)", "note": "In the reference determinant of B2GP-PLYP-D3(BJ), IrO2F2 is a mixture of spins (⟨S²⟩ is 0.92, against 0.75 for a pure doublet), which makes B2GP-PLYP-D3(BJ) less sure. In the reference determinant of CCSD(T), IrO2F⁺ is a mixture of spins (⟨S²⟩ is 0.96, against 0.75 for a pure doublet), which makes CCSD(T) and B2GP-PLYP-D3(BJ) less sure.", "ωB97M-V": 13.02, "PBE0-D3(BJ)": 12.99, "r²SCAN-D4": 13.07, "B2GP-PLYP-D3(BJ)": 13.02, "CCSD(T)": 12.88}, {"member": "e⁻ + IrO2Cl2 → IrO2Cl⁺ + Cl + 2 e⁻ (X = Cl)", "note": "In the reference determinant of B2GP-PLYP-D3(BJ), IrO2Cl2 is a mixture of spins (⟨S²⟩ is 0.96, against 0.75 for a pure doublet), which makes B2GP-PLYP-D3(BJ) less sure. In the reference determinant of B2GP-PLYP-D3(BJ), IrO2Cl⁺ is a mixture of spins (⟨S²⟩ is 0.91, against 0.75 for a pure doublet), which makes B2GP-PLYP-D3(BJ) less sure.", "ωB97M-V": 11.83, "PBE0-D3(BJ)": 11.84, "r²SCAN-D4": 11.77, "B2GP-PLYP-D3(BJ)": 11.74, "CCSD(T)": 11.52}, {"member": "e⁻ + IrO2Br2 → IrO2Br⁺ + Br + 2 e⁻ (X = Br)", "note": "In the reference determinant of B2GP-PLYP-D3(BJ), IrO2Br2 is a mixture of spins (⟨S²⟩ is 0.98, against 0.75 for a pure doublet), which makes B2GP-PLYP-D3(BJ) less sure.", "ωB97M-V": 11.08, "PBE0-D3(BJ)": 11.17, "r²SCAN-D4": 11.12, "B2GP-PLYP-D3(BJ)": 10.61, "CCSD(T)": 10.84}, {"member": "e⁻ + IrO2I2 → IrO2I⁺ + I + 2 e⁻ (X = I)", "note": "In the reference determinant of B2GP-PLYP-D3(BJ), IrO2I2 is a mixture of spins (⟨S²⟩ is 1.01, against 0.75 for a pure doublet), which makes B2GP-PLYP-D3(BJ) less sure.", "ωB97M-V": 10.21, "PBE0-D3(BJ)": 10.37, "r²SCAN-D4": 10.28, "B2GP-PLYP-D3(BJ)": 9.82, "CCSD(T)": 9.97}, {"member": "e⁻ + IrO2(OH)2 → IrO2(OH)⁺ + OH + 2 e⁻ (X = OH, hydroxo)", "note": "In the reference determinant of B2GP-PLYP-D3(BJ), IrO2(OH)⁺ is a mixture of spins (⟨S²⟩ is 0.99, against 0.75 for a pure doublet), which makes B2GP-PLYP-D3(BJ) less sure.", "ωB97M-V": 11.96, "PBE0-D3(BJ)": 11.94, "r²SCAN-D4": 11.94, "B2GP-PLYP-D3(BJ)": 12.31, "CCSD(T)": 11.81}], "agreement": {"margin": 0.05, "all methods": {"on_each_member's_sign": {"agree": 6, "disagree": 0}, "on_each_pair's_order": {"agree": 15, "disagree": 0}}, "PBE0-D3(BJ) against ωB97M-V": {"on_each_member's_sign": {"agree": 6, "disagree": 0}, "on_each_pair's_order": {"agree": 15, "disagree": 0}, "mean_difference": 0.0217, "mean_absolute_difference_as_percent_of_the_mean_size": 0.6, "mean_absolute_difference_in_changes_between_members_as_percent_of_their_mean_size": 8.2}, "r²SCAN-D4 against ωB97M-V": {"on_each_member's_sign": {"agree": 6, "disagree": 0}, "on_each_pair's_order": {"agree": 15, "disagree": 0}, "mean_difference": -0.005, "mean_absolute_difference_as_percent_of_the_mean_size": 0.5, "mean_absolute_difference_in_changes_between_members_as_percent_of_their_mean_size": 6.7}, "B2GP-PLYP-D3(BJ) against ωB97M-V": {"on_each_member's_sign": {"agree": 6, "disagree": 0}, "on_each_pair's_order": {"agree": 15, "disagree": 0}, "mean_difference": -0.152, "mean_absolute_difference_as_percent_of_the_mean_size": 2.3, "mean_absolute_difference_in_changes_between_members_as_percent_of_their_mean_size": 28.4}, "CCSD(T) against ωB97M-V": {"on_each_member's_sign": {"agree": 6, "disagree": 0}, "on_each_pair's_order": {"agree": 15, "disagree": 0}, "mean_difference": -0.227, "mean_absolute_difference_as_percent_of_the_mean_size": 1.9, "mean_absolute_difference_in_changes_between_members_as_percent_of_their_mean_size": 6.4}}}, {"quantity": "the threshold at 0 K of dissociative attachment, with the electron on what remains, in eV", "methods_and_checks": ["A threshold is the least energy that an electron has to bring for the parts at rest, with no barrier or resonance calculated, and a negative one means that the step gives out energy. Single points in PySCF, in a triple-zeta basis with diffuse functions (quadruple zeta for CCSD(T)), on ωB97X-D3(BJ) structures, with a shared spin–orbit shift and, unless the value is vertical, zero-point energy. A member may never have been made. Each ion has the lowest form that any start reached. Other isomers weren't searched for, and may lie lower. Thresholds of attachment aren't checked against measurements."], "members": [{"member": "e⁻ + IrO2H2 → IrO2H⁻ + H (X = H)", "ωB97M-V": -0.17, "PBE0-D3(BJ)": -0.05, "r²SCAN-D4": 0.18, "B2GP-PLYP-D3(BJ)": -0.08, "CCSD(T)": -0.08}, {"member": "e⁻ + IrO2F2 → IrO2F⁻ + F (X = F)", "note": "In the reference determinant of B2GP-PLYP-D3(BJ), IrO2F2 is a mixture of spins (⟨S²⟩ is 0.92, against 0.75 for a pure doublet), which makes B2GP-PLYP-D3(BJ) less sure.", "ωB97M-V": -0.65, "PBE0-D3(BJ)": -0.47, "r²SCAN-D4": 0.01, "B2GP-PLYP-D3(BJ)": -0.7, "CCSD(T)": -0.6}, {"member": "e⁻ + IrO2Cl2 → IrO2Cl⁻ + Cl (X = Cl)", "note": "In the reference determinant of B2GP-PLYP-D3(BJ), IrO2Cl2 is a mixture of spins (⟨S²⟩ is 0.96, against 0.75 for a pure doublet), which makes B2GP-PLYP-D3(BJ) less sure.", "ωB97M-V": -1.46, "PBE0-D3(BJ)": -1.16, "r²SCAN-D4": -0.85, "B2GP-PLYP-D3(BJ)": -1.47, "CCSD(T)": -1.4}, {"member": "e⁻ + IrO2Br2 → IrO2Br⁻ + Br (X = Br)", "note": "In the reference determinant of B2GP-PLYP-D3(BJ), IrO2Br2 is a mixture of spins (⟨S²⟩ is 0.98, against 0.75 for a pure doublet), which makes B2GP-PLYP-D3(BJ) less sure.", "ωB97M-V": -1.94, "PBE0-D3(BJ)": -1.54, "r²SCAN-D4": -1.23, "B2GP-PLYP-D3(BJ)": -1.79, "CCSD(T)": -1.78}, {"member": "e⁻ + IrO2I2 → IrO2I⁻ + I (X = I)", "note": "In the reference determinant of B2GP-PLYP-D3(BJ), IrO2I2 is a mixture of spins (⟨S²⟩ is 1.01, against 0.75 for a pure doublet), which makes B2GP-PLYP-D3(BJ) less sure.", "ωB97M-V": -2.28, "PBE0-D3(BJ)": -1.85, "r²SCAN-D4": -1.61, "B2GP-PLYP-D3(BJ)": -2.0, "CCSD(T)": -2.09}, {"member": "e⁻ + IrO2(OH)2 → IrO2(OH)⁻ + OH (X = OH, hydroxo)", "ωB97M-V": -0.76, "PBE0-D3(BJ)": -0.53, "r²SCAN-D4": -0.18, "B2GP-PLYP-D3(BJ)": -0.61, "CCSD(T)": -0.63}], "agreement": {"margin": 0.05, "all methods": {"on_each_member's_sign": {"agree": 4, "disagree": 1, "too_close_to_tell": 1}, "on_each_pair's_order": {"agree": 14, "disagree": 1}}, "PBE0-D3(BJ) against ωB97M-V": {"on_each_member's_sign": {"agree": 5, "disagree": 0, "too_close_to_tell": 1}, "on_each_pair's_order": {"agree": 15, "disagree": 0}, "mean_difference": 0.277, "mean_absolute_difference_as_percent_of_the_mean_size": 22.9, "mean_absolute_difference_in_changes_between_members_as_percent_of_their_mean_size": 15.1}, "r²SCAN-D4 against ωB97M-V": {"on_each_member's_sign": {"agree": 4, "disagree": 1, "too_close_to_tell": 1}, "on_each_pair's_order": {"agree": 15, "disagree": 0}, "mean_difference": 0.597, "mean_absolute_difference_as_percent_of_the_mean_size": 49.3, "mean_absolute_difference_in_changes_between_members_as_percent_of_their_mean_size": 14.0}, "B2GP-PLYP-D3(BJ) against ωB97M-V": {"on_each_member's_sign": {"agree": 6, "disagree": 0}, "on_each_pair's_order": {"agree": 14, "disagree": 1}, "mean_difference": 0.102, "mean_absolute_difference_as_percent_of_the_mean_size": 10.1, "mean_absolute_difference_in_changes_between_members_as_percent_of_their_mean_size": 14.5}, "CCSD(T) against ωB97M-V": {"on_each_member's_sign": {"agree": 6, "disagree": 0}, "on_each_pair's_order": {"agree": 14, "disagree": 0, "too_close_to_tell": 1}, "mean_difference": 0.113, "mean_absolute_difference_as_percent_of_the_mean_size": 9.4, "mean_absolute_difference_in_changes_between_members_as_percent_of_their_mean_size": 6.9}}}]}